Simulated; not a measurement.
{"material": "amorphous Sb₃₃Ge₅Te₆₂", "family": "selector and phase-change alloys", "design": {"base": "Te", "second": "Ge", "second_percent": 5, "third": "Sb", "third_percent": 33, "fourth": null, "fourth_percent": 0}, "nominal_atomic_percent": {"Ge": 5.0, "Sb": 33.0, "Te": 62.0}, "method": "A learned potential (a NEP) cooled 6 melts of about 100 atoms (starting temperature 1200 K) at 2.1 K/ps, under 0.3 GPa, and another, PET-MAD, annealed them. r²SCAN+rVV10 then relaxed each glass's atoms and volume at 0 K. The melts were cooled under a load, which was chosen to bring six trial glasses near their measured densities. So fast a quench leaves more disorder than a real glass has, and the composition may really crystallise or unmix. The cells were relaxed in r²SCAN+rVV10 at one k-point, without spin, first by VASP and then more tightly by our DFT code, which moved a cell's atoms by up to 0.79 Å. The density, the neighbours, the spectrum and HSE06's levels are our DFT code's, of the cells as it left them. The moduli, the formation energy and any dielectric constant are VASP's, of the cells as VASP had left them. A cell counts as relaxed if no force is over 0.15 eV/Å. A learned potential proposes how the ions follow a strain or a field, and directions in which it slides are pinned. That can leave one cell's modulus a fifth too high. The moduli are Voigt's averages, an upper bound. Neighbours are counted within 0.4 Å of the sum of their covalent radii but not across four-membered rings, and their means are over the atoms. The mean bond length averages each kind of bond's median. The formation energy is from the elements' crystals and molecules, whose runs had their own cutoff and k-meshes, with no correction. The electrons' responses are plain r²SCAN's. The spectrum is our DFT code's, of independent electrons on a 2×2×2 mesh, with the empty bands raised by HSE06's shift. Tauc's line is fitted where α is 100,000 to 400,000 per cm. The index is at 1550 nm, from that spectrum alone. The index leaves out the defects' absorption, below the Tauc gap or under 0.25 eV in r²SCAN. From that cut up to the foot of the range of Tauc's fit, or to 0.2 eV above the cut if that is higher, ε₂ is capped by a curve of Tauc's form, (1 − cut/E)², which is scaled to meet the spectrum there, so that ε₂ falls to zero with no step. That shape is a choice. The index's standard error holds the cut and the cap still. A nearly gapless cell's index can be a fifth from the others'. The gap between a cell's HSE06 levels is left out where its gap at Γ in r²SCAN+rVV10 is under 0.25 eV, as such a cell may have a lower state with spin. In plain r²SCAN the mean gap of the cells whose HSE06 gaps are given is 0.63 eV at Γ, but 0.43 eV on the spectrum's mesh, so a gap at Γ can overstate a cell's band gap.", "check_against_measurements": {"summary": "Against measurements on chalcogenide films and glasses, this method's mean error, and its root-mean-square error in a change, were: density 3% low and 4% (32 cases, and 1 with no value); Young's modulus 14% low and 20% (32 cases); index 7% high and 11% (18 cases); dielectric constant κ 4% high and 24% (8 cases, and 2 with no value); Tauc gap 22% low and 29% (27 cases). Over amorphous materials of all sorts, they were 1% high and 2% for 50 bond lengths, and 1% high and 13% for 53 coordination numbers. Between like materials the Tauc gap did no better than predicting no change. There were too few cases to judge dielectric constant κ. No formation energy or thermal conductivity was compared. The check didn't have the cap on the spectrum, or our DFT code's relaxation, spectra and levels, so the errors with those are untested.", "properties": {"density": {"bar": "met", "least_change_taken_as_resolved": "10%"}, "Young's modulus": {"bar": "missed, with an error in a change of 20%, against a bar of 13% and 44% for predicting no change", "least_change_taken_as_resolved": "22%"}, "refractive index": {"bar": "missed, with an error in a change of 11%, against a bar of 3.5% and 22% for predicting no change", "least_change_taken_as_resolved": "13%"}, "mean bond length": {"bar": "missed, with an error in a change of 2.7% among films, against a bar of 2% and 22% for predicting no change", "least_change_taken_as_resolved": "4%"}, "mean coordination number": {"bar": "missed, with an error in a change of 13% (15% among films), against a bar of 10% and 69% for predicting no change", "least_change_taken_as_resolved": "17%"}}, "failed": {"Tauc gap, between like materials": "an error in a change of 29%, against a bar of 9% and 24% for predicting no change"}}, "density_g_per_cm3": {"mean": 5.79, "standard_error": 0.022, "cells": 6}, "youngs_modulus_gpa": null, "refractive_index": {"mean": 4.625, "standard_error": 0.056, "cells": 6}, "tauc_gap_ev": {"mean": 0.805, "standard_error": 0.019, "cells": 6}, "mean_coordination": {"mean": 2.577, "standard_error": 0.022, "cells": 6}, "mean_bond_length_angstrom": {"mean": 2.855, "standard_error": 0.006, "cells": 6}, "formation_energy_ev_per_atom": {"mean": 0.008, "standard_error": 0.001, "cells": 6}, "reuss_lower_bound_on_youngs_modulus_gpa": null, "neighbours": {"Ge": {"Sb": {"number": 0.1, "median_distance_angstrom": 2.79}, "Te": {"number": 3.3, "median_distance_angstrom": 2.69}}, "Sb": {"Sb": {"number": 0.121, "median_distance_angstrom": 2.964}, "Te": {"number": 3.081, "median_distance_angstrom": 2.882}}, "Te": {"Ge": {"number": 0.266, "median_distance_angstrom": 2.69}, "Sb": {"number": 1.64, "median_distance_angstrom": 2.882}, "Te": {"number": 0.263, "median_distance_angstrom": 2.826}}}, "spectrum": {"note": "Near and below the gap it includes the defect states that so fast a quench leaves. There one cell's transition can dominate, and so coarse a mesh can exaggerate it. Points that those lowest transitions dominate are left out.", "photon_energy_ev": [0.8, 1.3, 1.8, 2.3, 2.8, 3.3, 3.8], "epsilon_2": [1.666, 9.211, 19.186, 23.588, 22.226, 17.808, 13.702]}, "each_cells_hse06_gap_between_levels_at_gamma_ev": [0.997, null, 0.753, 0.822, 0.966, 0.85], "hse06_shift_of_the_spectrum_ev": 0.269, "each_cells_refractive_index": [4.357, 4.69, 4.706, 4.632, 4.603, 4.749], "notes_on_the_results": {"why_null": "Values of youngs_modulus_gpa and reuss_lower_bound_on_youngs_modulus_gpa that aren't known to be sound are left out.", "remarks": ["6 of the 6 melts showed Bragg peaks at first, and ended amorphous only when cooled again, faster.", "Cell 1 gave no response to a field. As VASP had left it, its electrons didn't converge along every axis, and its response is left out.", "Cell 2 gave no response to a field. As VASP had left it, its gap in r²SCAN is under 0.25 eV, which is too narrow for a finite field.", "Cell 3 gave no response to a field. As VASP had left it, its gap in r²SCAN is under 0.25 eV on the spectrum's finer mesh, which is too narrow for a finite field, and its response is left out.", "HSE06's highest filled and lowest empty levels at Γ may be a defect's.", "HSE06's shift is how much further apart it puts the six levels on each side of the gap, on average, than r²SCAN does.", "Tauc's line is fitted to the cells' mean r²SCAN spectrum of independent electrons, raised by HSE06's shift, where α is 100,000 to 400,000 cm⁻¹.", "The cells that have a spectrum have a mean density of 5.790 g/cm³.", "The index depends on the place and the shape of its cut. With a linear ramp from 0.2 eV below the cut to 0.2 eV above it, in place of the cap, it would be 4.684."]}, "run_times": ["melt and quench on a learned NEP in LAMMPS, and an anneal on PET-MAD-S 1.6, 6 runs (98 to 102 atoms): 920 to 996 s each on 4 vCPUs (Intel Xeon).", "r²SCAN+rVV10 relaxation in our DFT code, 6 runs (98 to 102 atoms): 69 to 187 s each on 8 vCPUs (AMD EPYC).", "r²SCAN optical spectrum and HSE06 levels in our DFT code, 6 runs (98 to 102 atoms): 123 to 154 s each on 16 vCPUs (AMD EPYC)."]}